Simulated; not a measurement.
{"series": "On chlorides, heavier halides and chlorinated surfaces, a metal atom takes 1 acnac in exchange for the surface's halide", "what_changes": "the surface", "about": "These values are gathered from the members' own records, and the series may have further members that aren't given here. A pair of members is compared in the methods that have both. The methods disagree on it if two put it in opposite orders, each by more than any stated margin, and it's otherwise too close to tell if one is within that margin. Signs are counted likewise. A percentage is null where the mean size is within the margin. Agreement between methods doesn't show that they're right.", "quantities": [{"quantity": "the energy to take up the last ligand from its acid, in eV"}, {"quantity": "the energy for the atom to leave with its ligands, in eV"}, {"quantity": "the energy of the whole removal from this site, in eV"}, {"quantity": "the energy of the whole removal from the bulk crystal, in eV", "methods_and_checks": ["A model of a step in thermal atomic layer etching. Materials and reagents are varied systematically, so this pair needn't be a known or workable etch. Each value is the energy of its equation's right side less the left, so a large positive one is a very unfavourable step. What isn't in square brackets is a gas. Each gas is the one written molecule, though some would condense or form dimers, as those of Al and Ga do strongly. Plane-wave PAW DFT, with no zero-point terms. Learned potentials proposed the structures, r²SCAN+rVV10 converged them, and any other method is a single point on those. RPBE has no dispersion term, so can put a state that dispersion binds, as it does a large adsorbed molecule, far too high. This sort missed our check against the temperatures at which chlorosilanes and TiCl₄ begin to etch fluoride powders, which tests only an order. Over 17 cases, the energy of an atom's whole removal from one flat face in r²SCAN+rVV10 put 28 of 38 like pairs (74%) in the measured order, where the mark was 75% and chance gives 50%. Those cases rest on seven slabs, and no other ligand or sort of surface was tested. With two or more ligands on the atom, one search alone can miss a far lower form. "], "members": [{"member": "CuCl(110)", "note": "[Cu's share of the crystal] + Hacnac → Cu(acnac) + HCl. It doesn't depend on the face. Its own record lists a doubt.", "r²SCAN+rVV10": 2.59, "HSE06-D3(BJ)": 2.78, "rev-vdW-DF2": 2.23, "RPBE": 1.58, "ωB97M-V": 2.54}, {"member": "CuCl₂(001)", "note": "[Cu's share of the crystal] + Hacnac → CuCl(acnac) + HCl. It doesn't depend on the face.", "r²SCAN+rVV10": 1.44, "HSE06-D3(BJ)": 1.56, "rev-vdW-DF2": 1.22, "RPBE": 0.35}, {"member": "LaCl₃(10-10)", "note": "[La's share of the crystal] + Hacnac → LaCl₂(acnac) + HCl. It doesn't depend on the face.", "r²SCAN+rVV10": 3.25, "HSE06-D3(BJ)": 3.39, "rev-vdW-DF2": 2.94, "RPBE": 1.41, "ωB97M-V": 3.45}, {"member": "MgCl₂(10-14)", "note": "[Mg's share of the crystal] + Hacnac → MgCl(acnac) + HCl. It doesn't depend on the face.", "r²SCAN+rVV10": 2.24, "HSE06-D3(BJ)": 2.34, "rev-vdW-DF2": 2.0, "RPBE": 1.22, "ωB97M-V": 2.24}, {"member": "MnCl₂(10-14)", "note": "[Mn's share of the crystal] + Hacnac → MnCl(acnac) + HCl. It doesn't depend on the face.", "r²SCAN+rVV10": 2.24, "HSE06-D3(BJ)": 2.38, "rev-vdW-DF2": 1.89, "RPBE": 1.01, "ωB97M-V": 2.36}, {"member": "NiCl₂(10-14)", "note": "[Ni's share of the crystal] + Hacnac → NiCl(acnac) + HCl. In r²SCAN+rVV10 another spin of NiCl(acnac) lies within 0.3 eV, which the other methods didn't calculate and may prefer. It doesn't depend on the face.", "r²SCAN+rVV10": 2.2, "HSE06-D3(BJ)": 2.21, "rev-vdW-DF2": 1.75, "RPBE": 0.78, "ωB97M-V": 2.24}], "agreement": {"margin": 0.03, "all methods but RPBE": {"on_each_member's_sign": {"agree": 6, "disagree": 0}, "on_each_pair's_order": {"agree": 13, "disagree": 1, "too_close_to_tell": 1}}, "all methods": {"on_each_member's_sign": {"agree": 6, "disagree": 0}, "on_each_pair's_order": {"agree": 12, "disagree": 2, "too_close_to_tell": 1}}, "HSE06-D3(BJ) against r²SCAN+rVV10": {"on_each_member's_sign": {"agree": 6, "disagree": 0}, "on_each_pair's_order": {"agree": 14, "disagree": 0, "too_close_to_tell": 1}, "mean_difference": 0.117, "mean_absolute_difference_as_percent_of_the_mean_size": 5.0, "mean_absolute_difference_in_changes_between_members_as_percent_of_their_mean_size": 10.2}, "rev-vdW-DF2 against r²SCAN+rVV10": {"on_each_member's_sign": {"agree": 6, "disagree": 0}, "on_each_pair's_order": {"agree": 14, "disagree": 0, "too_close_to_tell": 1}, "mean_difference": -0.322, "mean_absolute_difference_as_percent_of_the_mean_size": 13.8, "mean_absolute_difference_in_changes_between_members_as_percent_of_their_mean_size": 15.2}, "ωB97M-V against r²SCAN+rVV10": {"on_each_member's_sign": {"agree": 5, "disagree": 0}, "on_each_pair's_order": {"agree": 8, "disagree": 0, "too_close_to_tell": 2}, "mean_difference": 0.062, "mean_absolute_difference_as_percent_of_the_mean_size": 3.3, "mean_absolute_difference_in_changes_between_members_as_percent_of_their_mean_size": 25.3}, "RPBE against r²SCAN+rVV10": {"on_each_member's_sign": {"agree": 6, "disagree": 0}, "on_each_pair's_order": {"agree": 13, "disagree": 1, "too_close_to_tell": 1}, "mean_difference": -1.27, "mean_absolute_difference_as_percent_of_the_mean_size": 54.5, "mean_absolute_difference_in_changes_between_members_as_percent_of_their_mean_size": 53.7}}}]}